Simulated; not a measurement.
{"step": "Pt(CH2CHCH2)2* → Pt(CH2CHCH2)* + CH2CHCH2*", "covered_by": "Pt*, 28 in the cell, or 17.7 a nm²", "face": "PtSi(011)", "about": "Part of a network of reactions for the thermal atomic layer deposition of PtSi on itself. The slab was cut from the crystal at rev-vdW-DF2's lattice (a = 5.657, b = 3.626, c = 5.967 Å), and is 8.2 Å thick, with its lowest 50% of atoms held and Si outermost. In rev-vdW-DF2 it had the lowest surface energy of 37 endings of 9 low-index faces that aren't polar, each in its smallest cell, at chemical potentials midway between those of the film's equilibria with its two neighbouring solids. In rev-vdW-DF2's tests of this slab with Cl, CO and an adatom, a finer k-mesh than the energies' moved an energy of adsorption by up to 0.02 eV (1.4%), and more held layers by 0.11 eV (9.7%), where the percentages are of those energies' mean size.", "method": "Plane-wave PAW DFT in our DFT code. rev-vdW-DF2 made the structures and vibrations, from starts that learned potentials proposed, and r²SCAN+rVV10, optB88-vdW and RPBE are single points on those structures. optB88-vdW is close kin to rev-vdW-DF2, so their agreement shows little. RPBE has no dispersion, so it binds large fragments too weakly, to the slab and to each other. A star marks what is adsorbed. Energies are electronic, with no zero-point energy unless they say so. PET-MAD ran with D3 dispersion. The slab is Pt48Si48, with its lowest 48 atoms held, in a cell of 1.58 nm² by 27.5 Å, with a dipole correction. Its k-mesh is 2×2 shifted for structures and 2×2 shifted for energies, which are extrapolated from a Gaussian smearing of 0.2 eV. Each energy had a search for lower electronic states. rev-vdW-DF2's also tested for a magnet, and the other methods have spin only where it found one. In a bond or a structure the slab's atoms are marked (s) and the layer's (l), and z is from the slab's highest atom under the layer alone. Atoms count as bonded within 1.22 times the sum of their covalent radii plus 0.1 Å, and hollows of different stacking aren't told apart. Wavenumbers are with the slab held still, so by the reduced mass the stretch of a bond to one of its atoms is too low, by up to about half where that atom is much the lighter. The layer is held still too, so the stretch of a heavy atom's bond to one of its light atoms can be several times too low. The layer serves as the surface. Its atoms stay near their places in the lowest arrangement found in which all touch the slab, and none of the slab's moves by over about 1.8 Å. Each energy is taken against that layer alone. Whatever the equation names is added to the whole layer. Whether such a layer would form, or last at a process's temperature, isn't tested here. Each reactant and product is at its lowest found, in a cell of its own with the whole layer.", "the_layer_alone_in_rev-vdW-DF2": {"copies_by_their_bonds": {"Pt to 1 Si": 14, "Pt to 1 Pt and 2 Si": 4, "Pt to 2 Pt and 1 Si": 4, "Pt to 1 Pt and 1 Si": 4, "Pt to 3 Pt and 2 Si": 2}, "contacts_of_bonding_length_between_copies": {"Pt–Pt": 84}, "it_rebuilds_the_face": "It moves atoms of the slab by up to about 1.1 Å."}, "search": "The learned potential PET-MAD began 32 scans, and refined the lowest. DFT tried 3 of its lowest paths, and a lower one may exist. Moves between sites are taken to be faster than the step.", "known_errors": ["Against 15 barriers of small molecules on Ru, Rh, Ir and NiAl, derived from measurements (three are those of functionals that match molecular beams, one of them RPBE), the mean absolute error was 0.41 eV (46% of the mean size) in rev-vdW-DF2, 0.50 (55%) in r²SCAN+rVV10, 0.35 (39%) in optB88-vdW and 0.16 (18%) in RPBE. On average rev-vdW-DF2 put the 7 from the gas 0.56 eV (77%) too low, the 5 splittings on the surface 0.29 eV (31%) too low and the 3 recombinations 0.28 eV (22%) too high. In rev-vdW-DF2, 29 differences between them of over 0.2 eV (0.87 on average) were 58% off, and 86% had the right sign. So rev-vdW-DF2 missed our pass mark (0.2 eV and 25%, with differences under 50% off and 85% right in sign). RPBE met it. Trends between faces are barely tested. No measured case had a halogen, a precursor or a large ligand, or was on Mo or a silicide.", "In all 26 whole reactions that were checked against tabulated enthalpies (of metal halides, carbonyls and RuO₄), all four methods put the way from the gaseous precursor to the film too far uphill, by a mean 1.6 to 1.9 eV a molecule (47% to 57% of the mean size). Their spread doesn't show this error, and how it's shared among the steps is unknown.", "That check is of clean faces. Among spectators only two values were checked, water's binding among O on Ru and CO's barrier to burning among O on Rh (with 0.44 of a layer, against the measured 0.5), and the mean absolute error was 0.18 eV (20% of the mean size) in rev-vdW-DF2, 0.33 (37%) in r²SCAN+rVV10, 0.18 (21%) in optB88-vdW and 0.27 (30%) in RPBE. These are too few for a pass.", "A lower arrangement may exist. A fragment that is no step's reactant has seldom had such a start.", "Of 161 random states and tops on covered faces, a search twice as long from another seed found one lower by over 0.1 eV for 29 (18%), by 1.12 eV at most, and only a higher one for 25. It found one for 1 of the 2 that had none.", "In 14 random cases with no spin in the narrower cells, VASP's r²SCAN+rVV10 gave the saddles' heights over their two ends within 0.008 eV of this program's on average (1.0% of their mean size), and 0.04 eV at worst."], "outcome": "The top is a saddle that was converged on DFT's forces, with a negative curvature along its mode. DFT relaxations from its two sides gave the structures before and after it. Those could stop at 0.05 eV/Å, so either may be a shelf and no true minimum.", "top_above_the_reactants_eV": {"covered": {"rev-vdW-DF2": 0.29, "r²SCAN+rVV10": 0.29, "optB88-vdW": 0.16, "RPBE": 0.11, "range": "0.18 eV, 85% of their mean size (0.13 eV without RPBE)"}, "clean": {"rev-vdW-DF2": 0.56, "r²SCAN+rVV10": 0.57, "optB88-vdW": 0.51, "RPBE": 0.4}}, "top_above_the_free_molecule_eV": {"covered": {"rev-vdW-DF2": -3.06, "r²SCAN+rVV10": -3.36, "optB88-vdW": -3.2, "RPBE": -1.4, "range": "1.96 eV, 71% of their mean size (0.30 eV without RPBE)", "signs": "agree"}, "clean": {"rev-vdW-DF2": -3.32, "r²SCAN+rVV10": -3.88, "optB88-vdW": -3.42, "RPBE": -2.01}}, "rise_of_the_top_from_the_clean_face_eV": {"rev-vdW-DF2": 0.27, "r²SCAN+rVV10": 0.51, "optB88-vdW": 0.22, "RPBE": 0.61, "range": "0.39 eV, 97% of their mean size (0.29 eV without RPBE)", "signs": "agree"}, "rates": {"about": "By transition-state theory, at kT/h over the highest in free energy of the top and the two sides, with no tunnelling, diffusion or count of equivalent paths. Where two fragments meet, a constant is per site, and is to be multiplied by both coverages. The adsorbate's atoms vibrate harmonically on a rigid slab, with imaginary modes and those under 50 cm⁻¹ raised to that, which understates the entropy of what is loosely bound. They leave out the layer's own vibrations and the entropy of its arrangements. The products apart have no energy here, so no rise to them is counted.", "°C": [200, 300, 400], "forward": {"rev-vdW-DF2_zero_point_change_to_the_top_eV": -0.03, "rev-vdW-DF2_prefactor_over_the_top_at_300_°C_per_s": "3.4e+12", "log10_rate_constant_per_s": {"rev-vdW-DF2": [9.7, 10.2, 10.6], "r²SCAN+rVV10": [9.7, 10.2, 10.6], "optB88-vdW": [11.1, 11.4, 11.6], "RPBE": [11.7, 11.8, 12.0], "range": [2.0, 1.6, 1.4], "range_without_RPBE": [1.4, 1.2, 1.0]}}, "from_the_gas": {"about": "Of an ideal gas that is trapped at every collision, and then either leaves or takes this step, on 15 sites a nm².", "collisions_per_site_and_s_at_10_Pa": [4800.0, 4400.0, 4100.0], "log10_chance_per_collision": {"rev-vdW-DF2": [0.0, 0.0, 0.0], "r²SCAN+rVV10": [0.0, 0.0, 0.0], "optB88-vdW": [0.0, 0.0, 0.0], "RPBE": [0.0, 0.0, 0.0], "range": [0.0, 0.0, 0.0], "range_without_RPBE": [0.0, 0.0, 0.0]}}}, "in_rev-vdW-DF2": {"apart": {"Pt(CH2CHCH2)2*": "Pt to 5 Pt; C to 1 Pt (×4)"}, "along_the_path": {"before": {"eV_against_the_top_on_the_structures_mesh": -0.3, "parting_Pt1–C7_Å": 2.13, "bonded": "Pt to 6 Pt; C to 1 Pt (×4)"}, "top": {"eV_against_the_top_on_the_structures_mesh": 0.0, "parting_Pt1–C7_Å": 2.55, "bonded": "Pt to 6 Pt; C to 1 Pt (×5)"}, "after": {"eV_against_the_top_on_the_structures_mesh": -0.27, "parting_Pt1–C7_Å": 3.66, "bonded": "Pt to 6 Pt; C to 1 Pt (×5)"}}, "at_the_top": {"bonds_to_the_slab_Å": {"Pt1–Pt(l)": [2.66, 2.67, 2.68, 2.75, 2.86, 2.87], "C2–Pt(l)": [2.15], "C5–Pt(l)": [2.14], "C7–Pt(l)": [2.4], "C13–Pt(l)": [2.18], "C15–Pt(l)": [2.08]}, "own_bonds_Å": {"C2–C5": 1.43, "C5–C7": 1.43, "Pt1–C10": 2.1, "C10–C13": 1.47, "C13–C15": 1.47}, "bader_charge_e": 0.12, "bader_charges_e": {"Pt1": 0.04, "C2": -0.07, "C5": -0.05, "C7": -0.09, "C10": -0.07, "C13": -0.06, "C15": -0.05}, "work_function_eV": {"the_layer_alone": 5.58, "with_it": 4.58}, "wavenumbers_cm-1": "71i 68 73 80 96 105 108 118 197 253 346 349 393 408 477 479 561 682 702 714 745 881 888 914 918 928 953 979 988 1004 1035 1133 1171 1174 1198 1323 1358 1393 1397 1424 1447 2928 2936 2973 2997 3003 3006 3016 3017 3079 3110", "structure_Å": "Pt1 0.00 0.00 2.80; C2 2.52 3.07 4.53; H3 3.10 3.98 4.36; H4 2.88 2.44 5.35; C5 1.13 3.08 4.18; H6 0.70 3.94 3.65; C7 0.33 1.93 4.45; H8 -0.74 2.01 4.22; H9 0.60 1.30 5.30; C10 -0.97 -1.04 4.36; H11 -2.01 -0.68 4.27; H12 -0.48 -0.68 5.27; C13 -0.83 -2.49 4.17; H14 -0.04 -2.96 4.78; C15 -1.98 -3.36 3.89; H16 -2.08 -4.21 4.58; H17 -2.93 -2.82 3.76; Pt(l) 0.28 -2.59 2.30; Pt(l) 2.16 1.70 2.90; Pt(l) -1.82 0.42 0.90; Pt(l) 0.24 2.05 0.81; Pt(l) 0.85 -0.58 0.13; Pt(l) 2.44 -0.95 2.25; Pt(l) -1.74 -4.39 2.10"}}, "notes": ["Pt(CH2CHCH2)2* is bound differently on the clean face (Pt to 2 Pt and 1 Si; C to 1 Si (×2)), so the two faces' values are of unlike states.", "The two faces' tops are bound in unlike ways, so their difference includes a change of path."], "doubts": ["Some of these results are doubtful; see the notes after them."], "notes_on_the_results": {"doubts": ["Pt(CH2CHCH2)2* moves distant atoms of the slab or the layer by up to 0.49 Å, so its energy may include a change of the face itself.", "The top moves distant atoms of the slab or the layer by up to 0.5 Å, so its energy may include a change of the face itself."]}, "run_times": ["a search for a fragment's layers with the learned potential PET-MAD (128 atoms): 9,086 s on 16 vCPUs (AMD EPYC).", "anneals by molecular dynamics, and relaxations with a learned potential, and not DFT (124 atoms): 121 s on one shared H100.", "relaxations with a learned potential, and not DFT (124 atoms): 1 s on one shared H100.", "rev-vdW-DF2 relaxation of a slab in our DFT code, 5 runs (124 atoms): 258 to 484 s each on 16 vCPUs (AMD EPYC, Intel Xeon).", "rev-vdW-DF2 single point on a slab in our DFT code, with a search for lower electronic states, 4 runs (124 to 141 atoms): 82 to 1,051 s each on 16 vCPUs (AMD EPYC, Intel Xeon).", "a search for a fragment's poses with the learned potential PET-MAD (141 atoms): 2,514 s on 16 vCPUs (Intel Xeon).", "a search for a step's saddles with the learned potential PET-MAD (141 atoms): 1,623 s on 16 vCPUs (Intel Xeon).", "rev-vdW-DF2 search for a saddle and its ends in our DFT code, with the learned potential PET-MAD choosing the steps (141 atoms): 1,659 s on 16 vCPUs (AMD EPYC).", "r²SCAN+rVV10 single point on a slab in our DFT code, with a search for lower electronic states, 2 runs (124 to 141 atoms): 641 to 1,115 s each on 16 vCPUs (Intel Xeon).", "optB88-vdW single point on a slab in our DFT code, with a search for lower electronic states, 2 runs (124 to 141 atoms): 114 to 150 s each on 16 vCPUs (AMD EPYC, Intel Xeon).", "RPBE single point on a slab in our DFT code, with a search for lower electronic states, 2 runs (124 to 141 atoms): 62 to 66 s each on 16 vCPUs (AMD EPYC, Intel Xeon).", "rev-vdW-DF2 force constants of an adsorbate by finite differences in our DFT code, 3 runs (141 atoms): 1,021 to 2,177 s each on 16 vCPUs (AMD EPYC)."]}